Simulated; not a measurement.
{"series": "A free film of a compound in the phase antipolar orthorhombic (Pbca) with (211) faces, 5 layers of cations thick, at -1.5% biaxial strain, bare", "what_changes": "the compound", "about": "These values are gathered from the members' own records, and the series may have further members that aren't given here. A pair of members is compared in the methods that have both. The methods disagree on it if two put it in opposite orders, each by more than any stated margin, and it's otherwise too close to tell if one is within that margin. Signs are counted likewise. A percentage is null where the mean size is within the margin. Agreement between methods doesn't show that they're right.", "quantities": [{"quantity": "the mean surface energy of its two faces, in J/m²", "methods_and_checks": ["Single points, in VASP unless another code is named, on r²SCAN+rVV10 structures that the learned potential PET-MAD searched, at 0 K with static nuclei. One-shot HSE06 is HSE06's energy and levels on r²SCAN+rVV10's orbitals, without self-consistency. r²SCAN+rVV10's bare surface energies, as means over Wulff shapes, against 17 measured on oxides, nearly all by calorimetry on powders: 28% off on average (our mark is 25%), and 7 are too large in size; the changes between them are 79% off (mark 50%), and 37 of 49 go the right way. This missed our marks. The measurements disagree too: monoclinic ZrO2 has 3.45 J/m² by its heat of solution (Radha et al., 2009), and 1.93 by that of adsorbing water (Drazin and Castro, 2015). r²SCAN+rVV10's shifts of the outer atoms, against 18 from diffraction on TiO2, Al2O3, MgO and ZnO: 64% off on average (our mark is 40%), and 12 are too large in size; 16 of 18 have the right sign. This missed our marks. A search with twice the effort, from another seed, found a lower form, by over 0.02 J/m², in 0 of 40 bare films that keep their phase. The largest gain was 0.00 J/m², or 0% of their mean surface energy. The records give the forms so found, but a film with no such start may have missed as much."], "members": [{"member": "HfO2", "r²SCAN+rVV10": 1.561, "r²SCAN": 1.29, "PBEsol": 1.215, "LDA": 1.477, "one-shot HSE06": 1.149}, {"member": "ZrO2", "r²SCAN+rVV10": 1.414, "r²SCAN": 1.165, "PBEsol": 1.119, "LDA": 1.369, "one-shot HSE06": 1.062}, {"member": "Hf0.5Zr0.5O2", "r²SCAN+rVV10": 1.484, "r²SCAN": 1.224, "PBEsol": 1.165, "LDA": 1.421, "one-shot HSE06": 1.104}], "agreement": {"margin": 0.02, "all methods": {"on_each_member's_sign": {"agree": 3, "disagree": 0}, "on_each_pair's_order": {"agree": 3, "disagree": 0}}, "r²SCAN against r²SCAN+rVV10": {"on_each_member's_sign": {"agree": 3, "disagree": 0}, "on_each_pair's_order": {"agree": 3, "disagree": 0}, "mean_difference": -0.26, "mean_absolute_difference_as_percent_of_the_mean_size": 17.5, "mean_absolute_difference_in_changes_between_members_as_percent_of_their_mean_size": 15.0}, "PBEsol against r²SCAN+rVV10": {"on_each_member's_sign": {"agree": 3, "disagree": 0}, "on_each_pair's_order": {"agree": 3, "disagree": 0}, "mean_difference": -0.32, "mean_absolute_difference_as_percent_of_the_mean_size": 21.5, "mean_absolute_difference_in_changes_between_members_as_percent_of_their_mean_size": 34.7}, "LDA against r²SCAN+rVV10": {"on_each_member's_sign": {"agree": 3, "disagree": 0}, "on_each_pair's_order": {"agree": 3, "disagree": 0}, "mean_difference": -0.064, "mean_absolute_difference_as_percent_of_the_mean_size": 4.3, "mean_absolute_difference_in_changes_between_members_as_percent_of_their_mean_size": 26.5}, "one-shot HSE06 against r²SCAN+rVV10": {"on_each_member's_sign": {"agree": 3, "disagree": 0}, "on_each_pair's_order": {"agree": 3, "disagree": 0}, "mean_difference": -0.381, "mean_absolute_difference_as_percent_of_the_mean_size": 25.7, "mean_absolute_difference_in_changes_between_members_as_percent_of_their_mean_size": 40.8}}}, {"quantity": "the film's energy over the compound's usual crystal, in meV per cation", "methods_and_checks": ["Single points, in VASP unless another code is named, on r²SCAN+rVV10 structures that the learned potential PET-MAD searched, at 0 K with static nuclei. One-shot HSE06 is HSE06's energy and levels on r²SCAN+rVV10's orbitals, without self-consistency. r²SCAN+rVV10's bare surface energies, as means over Wulff shapes, against 17 measured on oxides, nearly all by calorimetry on powders: 28% off on average (our mark is 25%), and 7 are too large in size; the changes between them are 79% off (mark 50%), and 37 of 49 go the right way. This missed our marks. The measurements disagree too: monoclinic ZrO2 has 3.45 J/m² by its heat of solution (Radha et al., 2009), and 1.93 by that of adsorbing water (Drazin and Castro, 2015). r²SCAN+rVV10's shifts of the outer atoms, against 18 from diffraction on TiO2, Al2O3, MgO and ZnO: 64% off on average (our mark is 40%), and 12 are too large in size; 16 of 18 have the right sign. This missed our marks. A search with twice the effort, from another seed, found a lower form, by over 0.02 J/m², in 0 of 40 bare films that keep their phase. The largest gain was 0.00 J/m², or 0% of their mean surface energy. The records give the forms so found, but a film with no such start may have missed as much."], "members": [{"member": "HfO2", "r²SCAN+rVV10": 468.5, "r²SCAN": 421.4, "PBEsol": 392.6, "LDA": 430.0, "one-shot HSE06": 392.4}, {"member": "ZrO2", "r²SCAN+rVV10": 431.0, "r²SCAN": 386.6, "PBEsol": 362.2, "LDA": 399.2, "one-shot HSE06": 364.4}, {"member": "Hf0.5Zr0.5O2", "r²SCAN+rVV10": 447.9, "r²SCAN": 402.1, "PBEsol": 376.0, "LDA": 413.2, "one-shot HSE06": 376.9}], "agreement": {"margin": 3.0, "all methods": {"on_each_member's_sign": {"agree": 3, "disagree": 0}, "on_each_pair's_order": {"agree": 3, "disagree": 0}}, "r²SCAN against r²SCAN+rVV10": {"on_each_member's_sign": {"agree": 3, "disagree": 0}, "on_each_pair's_order": {"agree": 3, "disagree": 0}, "mean_difference": -45.8, "mean_absolute_difference_as_percent_of_the_mean_size": 10.2, "mean_absolute_difference_in_changes_between_members_as_percent_of_their_mean_size": 7.2}, "PBEsol against r²SCAN+rVV10": {"on_each_member's_sign": {"agree": 3, "disagree": 0}, "on_each_pair's_order": {"agree": 3, "disagree": 0}, "mean_difference": -72.2, "mean_absolute_difference_as_percent_of_the_mean_size": 16.1, "mean_absolute_difference_in_changes_between_members_as_percent_of_their_mean_size": 18.9}, "LDA against r²SCAN+rVV10": {"on_each_member's_sign": {"agree": 3, "disagree": 0}, "on_each_pair's_order": {"agree": 3, "disagree": 0}, "mean_difference": -35.0, "mean_absolute_difference_as_percent_of_the_mean_size": 7.8, "mean_absolute_difference_in_changes_between_members_as_percent_of_their_mean_size": 17.9}, "one-shot HSE06 against r²SCAN+rVV10": {"on_each_member's_sign": {"agree": 3, "disagree": 0}, "on_each_pair's_order": {"agree": 3, "disagree": 0}, "mean_difference": -71.2, "mean_absolute_difference_as_percent_of_the_mean_size": 15.9, "mean_absolute_difference_in_changes_between_members_as_percent_of_their_mean_size": 25.3}}}, {"quantity": "the film's gap, in eV", "methods_and_checks": ["Single points, in VASP unless another code is named, on r²SCAN+rVV10 structures that the learned potential PET-MAD searched, at 0 K with static nuclei. One-shot HSE06 is HSE06's energy and levels on r²SCAN+rVV10's orbitals, without self-consistency. The crystals' ionisation energies in HSE06, one-shot or self-consistent, against 9 from photoemission on oxides and GaN: 7% off on average (our mark is 10%), and 3 are too large in size; the changes between them are 71% off (mark 50%), and 24 of 27 go the right way. This missed our marks. A search with twice the effort, from another seed, found a lower form, by over 0.02 J/m², in 0 of 40 bare films that keep their phase. The largest gain was 0.00 J/m², or 0% of their mean surface energy. The records give the forms so found, but a film with no such start may have missed as much. One-shot gaps are wider than self-consistent ones by 10% in TiO2, 32% in CeO2, and within 5% of them in our other compounds that had both."], "members": [{"member": "HfO2", "r²SCAN+rVV10": 4.34, "one-shot HSE06": 5.56}, {"member": "ZrO2", "r²SCAN+rVV10": 4.02, "one-shot HSE06": 5.21}, {"member": "Hf0.5Zr0.5O2", "r²SCAN+rVV10": 4.09, "one-shot HSE06": 5.29}], "agreement": {"margin": 0.05, "one-shot HSE06 against r²SCAN+rVV10": {"on_each_member's_sign": {"agree": 3, "disagree": 0}, "on_each_pair's_order": {"agree": 3, "disagree": 0}, "mean_difference": 1.2, "mean_absolute_difference_as_percent_of_the_mean_size": 29.0, "mean_absolute_difference_in_changes_between_members_as_percent_of_their_mean_size": 9.4}}}, {"quantity": "the crystal's ionisation energy through the film's faces, as their mean, in eV", "methods_and_checks": ["Single points, in VASP unless another code is named, on r²SCAN+rVV10 structures that the learned potential PET-MAD searched, at 0 K with static nuclei. One-shot HSE06 is HSE06's energy and levels on r²SCAN+rVV10's orbitals, without self-consistency. The crystals' ionisation energies in HSE06, one-shot or self-consistent, against 9 from photoemission on oxides and GaN: 7% off on average (our mark is 10%), and 3 are too large in size; the changes between them are 71% off (mark 50%), and 24 of 27 go the right way. This missed our marks. A search with twice the effort, from another seed, found a lower form, by over 0.02 J/m², in 0 of 40 bare films that keep their phase. The largest gain was 0.00 J/m², or 0% of their mean surface energy. The records give the forms so found, but a film with no such start may have missed as much. One-shot gaps are wider than self-consistent ones by 10% in TiO2, 32% in CeO2, and within 5% of them in our other compounds that had both."], "members": [{"member": "HfO2", "r²SCAN+rVV10": 7.75, "one-shot HSE06": 8.51}, {"member": "ZrO2", "r²SCAN+rVV10": 7.54, "one-shot HSE06": 8.3}, {"member": "Hf0.5Zr0.5O2", "r²SCAN+rVV10": 7.62, "one-shot HSE06": 8.38}], "agreement": {"margin": 0.05, "one-shot HSE06 against r²SCAN+rVV10": {"on_each_member's_sign": {"agree": 3, "disagree": 0}, "on_each_pair's_order": {"agree": 3, "disagree": 0}, "mean_difference": 0.76, "mean_absolute_difference_as_percent_of_the_mean_size": 10.0, "mean_absolute_difference_in_changes_between_members_as_percent_of_their_mean_size": 0.0}}}, {"quantity": "the mean surface stress, in N/m", "methods_and_checks": ["Single points, in VASP unless another code is named, on r²SCAN+rVV10 structures that the learned potential PET-MAD searched, at 0 K with static nuclei. One-shot HSE06 is HSE06's energy and levels on r²SCAN+rVV10's orbitals, without self-consistency. It hasn't been checked against measurements. A search with twice the effort, from another seed, found a lower form, by over 0.02 J/m², in 0 of 40 bare films that keep their phase. The largest gain was 0.00 J/m², or 0% of their mean surface energy. The records give the forms so found, but a film with no such start may have missed as much."], "members": [{"member": "HfO2", "r²SCAN+rVV10": 4.47}, {"member": "ZrO2", "r²SCAN+rVV10": 3.96}, {"member": "Hf0.5Zr0.5O2", "r²SCAN+rVV10": 4.21}]}]}